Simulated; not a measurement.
{"formula": "CsPdI2Br6", "space_group": "C2", "property": "Bader charges", "method": {"name": "r²SCAN+rVV10, with Bader's analysis of the density", "program": "our DFT code", "known_error": "In our tests on over 100 crystals, our DFT code's and VASP's mean charges of an element differed by 0.01 e in the median, and by about 0.3 e at most, in perchlorates, where our DFT code's match a calculation with all the electrons."}, "notes": ["Sites are numbered by element in the order of the structure's list, and are given only where an element's atoms differ by 0.05 e or more.", "A Bader charge is not an oxidation state: in a salt it's usually smaller, and in an alloy it also counts how the atoms share the space.", "Our own script averages the atoms' charges, and gives any maximum of the density on a bond between two like atoms of a non-metal or metalloid to those atoms.", "The values leave out spin–orbit coupling.", "The remaining notes are on the crystal's structure and ground state.", "Without a U, the gap in r²SCAN+rVV10 of a compound with moments on an open d shell can be several times too narrow.", "r²SCAN+rVV10 can choose the wrong magnetic order, or give one to a crystal that really has none."], "caution": "The crystal's structure or ground state is in some doubt; see the notes after the results.", "structure": {"cell": {"a": 11.67, "b": 11.123, "c": 8.231, "beta": 129.95}, "sites": [["Cs", "2a", 0, 0, 0], ["Pd", "2b", 0, 0.5286, 0.5], ["I", "4c", 0.2329, 0.8706, 0.6708], ["Br", "4c", 0.1425, 0.3684, 0.7621], ["Br", "4c", 0.1544, 0.6799, 0.7981], ["Br", "4c", 0.1986, 0.5666, 0.4312]], "relaxed_in": "r²SCAN+rVV10", "starting_structure": "a calculated one from the Alexandria database"}, "values": {"mean_charges_e": {"Cs": 0.88, "Pd": 0.65, "I": 0.22, "Br": -0.33}, "charges_of_unlike_sites_e": {"Br1": -0.38, "Br2": -0.31, "Br3": -0.29}, "mean_basin_volumes_Å3": {"Cs": 41.2, "Pd": 15.7, "I": 45.9, "Br": 36.1}}, "ground_state": {"method": "r²SCAN+rVV10", "program": "our DFT code", "energy_above_hull_meV_per_atom": 104, "magnetic_order": "antiferromagnetic"}, "notes_on_the_results": {"notes": ["The basins leave out 11% of the cell, where the density is under 0.001 electrons per bohr³.", "The remaining notes are on the crystal's structure and ground state.", "The crystal's relaxation began in space group P1 with 10 atoms in the primitive cell, and ended within 0.03 Å of the higher symmetry of space group C2.", "Started from a learned potential's guess instead, DFT relaxes the crystal into another form, with space group P1 and 37.25 Å³ per atom, which is 7 meV per atom lower, and which the energy above the hull doesn't count.", "The spins lie 8.0 Å or more apart and hardly couple, so they would be paramagnetic at all but the lowest temperatures."]}, "run_times": {"this_property": ["Our DFT code, r²SCAN+rVV10 single point with Bader charges (20 atoms, 75 k-points, spin-polarised): 4.2 min on 16 vCPUs (Intel Xeon)."]}}